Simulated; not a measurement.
{"formula": "Cs2KCr2Cl7", "space_group": "I4/mmm", "property": "magnetic ground state among collinear orders", "method": {"name": "r²SCAN+U+rVV10 (U = 1 eV on Cr)", "program": "dft", "known_error": "On oxides and halides with a U in our tests, it told rightly whether a magnet has a net moment or is an antiferromagnet in 158 of 184, missed measured ordered moments by 0.3 μB on average, and gave an order to 10 of 11 that really have none. Its competing phases and elements may have used any of our builds. Put on one zero, their energies agreed within 0.13 meV per atom in nine of ten, but about one magnetic run in fifty ended in another state."}, "notes": ["The moments are spins alone, and a site's is that within a sphere whose radius is about 0.4 of its atom's shortest bond.", "The polarisation is averaged over about 0.1 eV."], "caution": "Some of these results are doubtful; see the notes after them.", "values": {"magnetic_order": "ferromagnetic", "kind_of_order_is_decided_in_this_method": false, "net_moment_μB_per_formula_unit": 8.0, "magnetisation_T": 0.28, "site_moments_μB": {"Cr": 3.54}, "spin_polarisation_at_fermi_level_percent": 100, "whole_band_gap_of_the_insulating_spin_eV": 5.5, "list_of_orders": [{"order": "parallel spins", "energy_meV_per_magnetic_atom": 0}, {"order": "spins opposed in none of the Cr–Cr pairs at 4.92 Å, none at 4.98 Å and all at 9.05 Å", "energy_meV_per_magnetic_atom": 0.0}, {"order": "spins opposed in all of the Cr–Cr pairs at 4.92 Å, none at 4.98 Å and none at 9.05 Å", "energy_meV_per_magnetic_atom": 34}, {"order": "spins opposed in all of the Cr–Cr pairs at 4.92 Å, none at 4.98 Å and all at 9.05 Å", "energy_meV_per_magnetic_atom": 34}, {"order": "spins opposed in all of the Cr–Cr pairs at 4.92 Å, all at 4.98 Å and half at 9.05 Å", "energy_meV_per_magnetic_atom": 158}]}, "structure": {"cell": {"a": 4.987, "c": 26.446}, "sites": [["Cs", "4e", 0, 0, 0.1819], ["K", "2a", 0, 0, 0], ["Cr", "4e", 0, 0, 0.4072], ["Cl", "2b", 0, 0, 0.5], ["Cl", "4e", 0, 0, 0.3131], ["Cl", "8g", 0, 0.5, 0.0893]], "relaxed_in": "r²SCAN+U+rVV10 (U = 1 eV on Cr)", "starting_structure": "a calculated one from the Alexandria database"}, "ground_state": {"method": "r²SCAN+U+rVV10", "program": "dft", "energy_above_hull_meV_per_atom": 32}, "notes_on_the_results": {"notes": ["By their coarse meshes of k-points, the list's energies can be several meV off.", "The magnetic order is undecided, since the lowest states are too close to rank with confidence. One of them has opposed spins and no net moment, and the values are for another. The pairs that Cl bridges at over 140° are Cr–Cl–Cr at 4.91 Å (180°) and 4.99 Å (176°).", "This is the lowest state found from nine collinear starts. The list's distances and energies, per Cr, are from rougher runs with fewer k-points, on the structure relaxed from parallel spins. With the two compared states relaxed and with the full k-points, the best other state lies 0.1 meV per Cr higher. The list leaves out further states, from +55 up.", "The Cr ions lie on a symmetry axis and, by a rough count from the net moment, may have their d level partly filled, and no run started from a Jahn–Teller distortion that alternates from ion to ion. So r²SCAN+U+rVV10 could have missed a gap that needs such a distortion, or an order of the orbitals or charges.", "The electrons with a U may settle in several states, and this is the lowest that a search found in this cell.", "It is a half-metal, with its gap in the minority spin.", "The crystal comes out as a metal with its U, which suits insulators: a U favours moments, and an order of charges or orbitals that would open a gap can be missed."]}}